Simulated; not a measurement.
{"formula": "Ba2YCu2F11", "space_group": "P3_2", "property": "Bader charges", "method": {"name": "r²SCAN+U (U = 3 eV on Cu), with Bader's analysis of the density", "program": "our DFT code", "known_error": "In our tests on over 100 crystals, our DFT code's and VASP's mean charges of an element differed by 0.01 e in the median, and by about 0.3 e at most, in perchlorates, where our DFT code's match a calculation with all the electrons."}, "notes": ["Sites are numbered by element in the order of the structure's list, and are given only where an element's atoms differ by 0.05 e or more.", "A Bader charge is not an oxidation state: in a salt it's usually smaller, and in an alloy it also counts how the atoms share the space.", "Our own script averages the atoms' charges, and gives any maximum of the density on a bond between two like atoms of a non-metal or metalloid to those atoms.", "The remaining notes are on the crystal's structure and ground state.", "In our tests on five chlorides and bromides, the gap in r²SCAN with a U was up to 1.5 eV too narrow. We have tested no fluoride, whose gap may be several eV too narrow.", "r²SCAN+U can choose the wrong magnetic order, or give one to a crystal that really has none."], "caution": "The crystal's structure or ground state is in some doubt; see the notes after the results.", "values": {"mean_charges_e": {"Ba": 1.75, "Y": 2.39, "Cu": 1.42, "F": -0.79}, "charges_of_unlike_sites_e": {"F1": -0.82, "F2": -0.81, "F3": -0.79, "F4": -0.77, "F5": -0.75, "F6": -0.8, "F7": -0.84, "F8": -0.82, "F9": -0.83, "F10": -0.73, "F11": -0.77}, "mean_basin_volumes_Å3": {"Ba": 23.1, "Y": 12.0, "Cu": 9.6, "F": 13.7}}, "structure": {"cell": {"a": 7.747, "c": 13.156}, "sites": [["Ba", "3a", -0.0024, 0.1346, 0], ["Ba", "3a", 0.5164, 0.1956, 0.7972], ["Y", "3a", 0.1998, 0.5539, 0.237], ["Cu", "3a", 0.0501, 0.3994, 0.7402], ["Cu", "3a", 0.3379, 0.2853, 0.5689], ["F", "3a", 0.0225, 0.2662, 0.313], ["F", "3a", -0.0261, 0.3746, 0.1295], ["F", "3a", 0.0837, 0.5117, 0.6044], ["F", "3a", 0.0806, 0.1608, 0.5163], ["F", "3a", 0.0755, 0.7802, 0.0424], ["F", "3a", 0.1266, 0.4745, 0.8909], ["F", "3a", 0.2494, 0.6368, 0.4129], ["F", "3a", 0.2901, 0.1589, 0.1365], ["F", "3a", 0.3776, 0.3401, 0.941], ["F", "3a", 0.4631, 0.374, 0.4313], ["F", "3a", 0.5912, 0.3636, 0.6182]], "relaxed_in": "r²SCAN+U (U = 3 eV on Cu)", "starting_structure": "a calculated one from the Materials Project"}, "ground_state": {"method": "r²SCAN+U", "program": "our DFT code", "energy_above_hull_meV_per_atom": 50, "magnetic_order": "ferrimagnetic"}, "notes_on_the_results": {"notes": ["The remaining notes are on the crystal's structure and ground state.", "The crystal's relaxation moved far from the starting structure.", "Its opposed Cu moments are equal, as in an antiferromagnet, and it counts as ferrimagnetic only because no symmetry relates their sites."]}, "run_times": {"this_property": ["Our DFT code, r²SCAN+U single point with Bader charges (48 atoms, 72 k-points, spin-polarised): 99 s on 16 vCPUs (AMD EPYC)."]}}